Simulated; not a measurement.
{"formula": "CrPd5S", "space_group": "P4/mmm", "property": "relaxed structure and formation energy", "method": {"name": "r²SCAN", "program": "dft", "known_error": "On magnetic metals in our tests, it missed measured formation enthalpies by 0.08 eV per atom and volumes by 2% on average. Its competing phases and elements may have used any of our builds. Put on one zero, their energies agreed within 0.13 meV per atom in nine of ten, but about one magnetic run in fifty ended in another state."}, "notes": ["A learned potential took the relaxation's first steps, and DFT finished it. No distortion of lower symmetry was looked for, except any that an order of spins or orbitals brings, so the crystal may be unstable against one.", "The hull is built from a list of measured and predicted phases of these elements, in the same method. Most of those were relaxed by a learned potential and then loosely by DFT, which in a few left the potential's cell as it was.", "In our tests the cohesive energies of 22 transition metals missed by 0.4 eV per atom on average, and a compound carries its elements' errors in proportion.", "The states at the Fermi level are averaged over about 0.1 eV.", "A label such as Pd1 counts that element's sites, in the structure's order.", "Our list of phases has no other structure of this formula, so none was compared.", "r²SCAN can give a metal moments that are too large, or that the real one lacks, and can choose the wrong order."], "values": {"formation_energy_eV_per_atom": -0.196, "energy_above_hull_meV_per_atom": 86, "cohesive_energy_eV_per_atom": 4.04, "band_gap_eV": 0.0, "states_at_fermi_level_per_eV_per_atom": 0.83, "unenhanced_sommerfeld_coefficient_mJ_per_K2_per_mol_of_atoms": 1.96, "density_g_per_cm3": 9.63, "volume_Å3_per_atom": 15.18, "magnetic_order": "antiferromagnetic", "kind_of_order_is_decided_in_this_method": true, "net_moment_μB_per_formula_unit": 0.0, "dimensions_of_bonding": 3, "is_polar": false, "nearest_neighbours_Å": {"Pd–S": 2.45, "Cr–Pd": 2.78}, "neighbours": {"Cr": "12 Pd at 2.78 Å [cuboctahedron]", "Pd1": "4 Cr at 2.78 Å and 8 Pd at 2.78 Å [cuboctahedron]", "Pd2": "2 S at 2.45 Å (106° apart), 7 Pd (6 at 2.78 and 1 at 2.94 Å) and 2 Cr at 2.78 Å", "S": "8 Pd at 2.45 Å [SPd₈ cube]"}, "shortest_distances_of_other_pairs_Å": {"Cr–Cr": 3.93}, "lowest_mixture_of_other_formulas": [{"formula": "CrPd8", "space_group": "I4/mmm", "share_of_atoms": 0.429, "formation_energy_eV_per_atom": -0.078, "structure_is_from": "OQMD"}, {"formula": "Pd", "share_of_atoms": 0.333}, {"formula": "Cr2S3", "space_group": "R-3", "share_of_atoms": 0.238, "formation_energy_eV_per_atom": -1.044, "structure_is_from": "the Materials Project"}], "energy_above_that_mixture_meV_per_atom": 86}, "structure": {"cell": {"a": 3.93, "c": 6.879}, "sites": [["Cr", "1a", 0, 0, 0], ["Pd", "1c", 0.5, 0.5, 0], ["Pd", "4i", 0, 0.5, 0.2865], ["S", "1d", 0.5, 0.5, 0.5]], "relaxed_in": "r²SCAN", "before_relaxation": {"source": "a calculated one from the Alexandria database", "space_group": "P4/mmm", "cell": {"a": 3.968, "c": 6.864}, "sites": [["Cr", "1a", 0, 0, 0], ["Pd", "1c", 0.5, 0.5, 0], ["Pd", "4i", 0, 0.5, 0.287], ["S", "1d", 0.5, 0.5, 0.5]]}}, "notes_on_the_results": {"notes": ["The formation energy is relative to antiferromagnetic bcc Cr, fcc Pd (ferromagnetic in r²SCAN, unlike the real metal; the moments lower that metal by about 10 meV per Pd atom) and orthorhombic S₈."]}, "run_times": {"relaxation_and_ground_state": ["The learned potential PET-OMat, first guess at the structure, which DFT may not use (7 atoms): 11 s on 4 vCPUs (AMD EPYC).", "r²SCAN single point, 10 runs (spin-polarised): from 8 s (7 atoms, 96 k-points) to 27 s (14 atoms, 150 k-points, light settings) on 4 vCPUs (AMD EPYC), summing to 2.8 min.", "r²SCAN single point, 2 runs (14 atoms, spin-polarised): 16 s (512 k-points) and 17 s (192 k-points, light settings) on 16 vCPUs (AMD EPYC).", "r²SCAN relaxation, 2 runs (spin-polarised, 5 steps): 11 s (7 atoms, 384 k-points) and 13 s (14 atoms, 200 k-points) on 16 vCPUs (AMD EPYC).", "r²SCAN single point with band energies (14 atoms, 512 k-points, bands at 111 k-points, spin-polarised): 32 s on 16 vCPUs (AMD EPYC).", "Together these used 36 vCPU-minutes."]}}